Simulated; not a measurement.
{"formula": "La2Te", "space_group": "I4/mmm", "property": "optical response and colour of a metal", "method": {"name": "r²SCAN+rVV10", "program": "dft", "known_error": "In our tests on 21 metals, its reflectance near 633 nm missed the measured one by 4 percentage points in the median, but by 19 to 28 in copper, TiN and AuAl₂, and in an earlier test by 38 in VN."}, "notes": ["The spectrum is that of independent particles, without local fields or spin–orbit coupling. The free electrons' damping isn't calculated, but taken as 0.1 eV. The transitions between bands are smeared by 0.1 eV, and their lifetimes, which would smooth peaks and dips, are left out.", "A reflectance is a flat surface's at normal incidence, and the colour is that of its mirror reflection in daylight. They and ε are means over polarisations. The film is free-standing and has that mean ε, and the sunlight is AM1.5G. The sphere is far smaller than the wavelength, and a value for a range is a mean over photon energy.", "r²SCAN+rVV10 misplaces the f levels of La, so the transitions from or to them are unreliable.", "The lowest plasmon is taken as the first energy at which ε₁ rises through zero with an ε₂ under 2, or under 5 if that zero is sharp. The strongest peak of energy loss can lie far higher. Over 8 eV ε₁ often grazes zero, so the plasmon can be many eV wide, and another zero could have counted. Its energy hasn't been tested against measurement."], "structure": {"cell": {"a": 4.581, "c": 18.156}, "sites": [["La", "4c", 0, 0.5, 0], ["La", "4e", 0, 0, 0.1791], ["Te", "4e", 0, 0, 0.3617]], "relaxed_in": "r²SCAN+rVV10", "starting_structure": "a calculated one from the Alexandria database"}, "values": {"unscreened_plasma_energy_of_free_electrons_eV": 3.52, "least_unscreened_plasma_energy_over_polarisations_eV": 2.14, "polarisation_of_plasmon_and_onset": "across c", "lowest_plasmon_eV": 11.91, "interband_onset_eV": null, "reflectance_percent": {"450 nm": 37, "550 nm": 56, "633 nm": 61, "650 nm": 62}, "permittivity_at_633_nm": {"ε1": -6.5, "ε2": 12}, "interband_ε2": {"0.5 eV": 53, "0.75 eV": 40, "1 eV": 40, "1.25 eV": 26, "1.5 eV": 19, "2 eV": 11, "3 eV": 4.9, "5 eV": 10}, "plasmonic_quality_−ε1/ε2_at_633_nm": 0.56, "colour_CIELAB": {"L*": 79, "a*": -3, "b*": 19, "C*": 19}, "sunlight_absorbed_by_an_opaque_piece_percent": 42, "daylight_through_a_10_nm_film_percent": 43, "width_of_hyperbolic_range_eV": 0.0, "absorption_of_a_small_sphere_in_water_um2_per_um3": {"400 to 700 nm": 32, "700 to 1350 nm": 5.4}, "mean_interband_ε2_from_800_to_2500_nm": 35}, "ground_state": {"method": "r²SCAN+rVV10", "program": "dft", "energy_above_hull_meV_per_atom": 0, "magnetic_order": "none"}, "notes_on_the_results": {"notes": ["The free electrons' plasma energy is 3.52 eV (4.0 across c and 2.1 along c). The plasmon is given for light polarised across c, where the crystal conducts best. That polarisation's ε₁ first rises through zero at 2.91 eV, but with an ε₂ of 3.9 that is too damped to count as a plasmon. With such a loss a zero counts only if its width is under a fifth of its energy, and this one's width is 1.10 eV. The lowest zero that is sharp, or has little loss, is the plasmon at 11.91 eV.", "Up to 8 eV, the mean ε₂ of the transitions between bands has a local peak of 11 at 5.1 eV. For light polarised across c, the ε₂ of the transitions between bands is already over 1 at 0.3 eV, the lowest energy that is looked at, so no onset is given. A clear window, in which it stays under 1 just above the plasmon, is looked for only where the plasmon lies under 5 eV.", "At 633 nm, by axis, ε is −8.4 + 9.7i across c and −2.7 + 15i along c. Depending on the polarisation, it reflects 65% across c and 53% along c, a contrast of 11 points by the unrounded values.", "Between 0.5 and 5 eV, a small sphere of it in water absorbs with its most prominent peak at 2.57 eV, where its cross-section for each volume is 51 μm² per μm³ and ε is −2.9 + 4.2i for the polarisation that absorbs most. The sphere's plasmon needs ε₁ near −3.5 and a small ε₂.", "From 0.45 eV to 1.74 eV, ε₁ is negative for one polarisation and positive for another, and that is the widest of several such stretches. But to count as hyperbolic it has to be larger in size than ε₂ in both, and no such range is 0.05 eV wide. Within that stretch it comes nearest at 0.80 eV, where ε is −12 + 47i across c and 8.6 + 33i along c."]}, "run_times": {"this_property": ["r²SCAN+rVV10 single point with independent-particle optics (6 atoms, 400 k-points, 100 empty bands): 28 min on 4 vCPUs (AMD EPYC)."]}}